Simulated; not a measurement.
{"formula": "InMoO4", "space_group": "P-3m1", "property": "band gap", "method": {"name": "HSE06, without phonons or spin–orbit coupling, but for the values that name the coupling", "program": "dft"}, "notes": ["HSE06's band edges were sought on its k-mesh, at points where the ground state's bands lie at or near their edges, and where its own levels pointed to a narrower gap. So a place that symmetry doesn't fix is usually taken from those bands, and is only rough.", "Coordinates of k are in the reciprocal axes of the conventional cell."], "caution": "The crystal's structure or ground state is in some doubt; see the notes after the results.", "values": {"band_gap_eV": 4.09, "gap_type": "indirect", "valence_top_at": "A", "conduction_bottom_at": "near k = (0.45, 0, 0.34)", "least_direct_gap_eV": 4.19, "least_direct_gap_at": "L", "band_gap_with_spin_orbit_eV": 4.09}, "structure": {"cell": {"a": 5.861, "c": 7.31}, "sites": [["In", "1a", 0, 0, 0], ["In", "1b", 0, 0, 0.5], ["Mo", "2d", "1/3", "2/3", 0.2462], ["O", "2d", "1/3", "2/3", 1.0111], ["O", "6i", 0.1665, 0.8335, 0.3221]], "relaxed_in": "r²SCAN+U (U = 2.7 eV on Mo)", "starting_structure": "a calculated one from the Open Quantum Materials Database"}, "ground_state": {"method": "r²SCAN+U", "program": "dft", "energy_above_hull_meV_per_atom": 157, "band_gap_eV": 3.42, "magnetic_order": "none"}, "notes_on_the_results": {"notes": ["Spin–orbit coupling doesn't change the gap in r²SCAN on this structure, and so is taken not to change HSE06's.", "The remaining notes are on the crystal's structure and ground state.", "Another structure of this formula, one from Alexandria in space group Cmmm, lies 149 meV per atom below the crystal."], "on_the_method": {"known_error": "In our tests on 35 oxides of early transition metals to which it gave over 4 eV, HSE06's gap was always wider than the measured one, mostly an edge of absorption, by 1.0 eV on average."}}, "run_times": {"this_property": ["HSE06 single point with band energies (12 atoms, 36 k-points, bands at 4 k-points): 13 s on 16 vCPUs (AMD EPYC).", "r²SCAN single point, 2 runs (12 atoms): 5 s (4×4×4 k-mesh) and 8 s (240 k-points) on 4 vCPUs (AMD EPYC).", "r²SCAN single point with band energies, 2 runs (12 atoms, 4×4×4 k-mesh): 9 s (bands at 22 k-points) and 12 s (bands at 40 k-points) on 4 vCPUs (AMD EPYC).", "r²SCAN+SOC single point with band energies (12 atoms, 4×4×4 k-mesh, with a search for the band edges over many further k-points): 14 s on 16 vCPUs (AMD EPYC).", "Together these used 9.5 vCPU-minutes.", "Of these, the runs added for a hybrid functional (methods run: HSE06) used 3.5 vCPU-minutes.", "Of these, the runs added for a study of the band edges with spin–orbit coupling (methods run: r²SCAN, r²SCAN+SOC) used 6.0 vCPU-minutes.", "A calculation may also rest on runs that weren't added for it."]}}